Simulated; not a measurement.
{"formula": "Ti6ZnIn", "space_group": "Pm-3", "property": "magnetic moments under pressure", "method": {"name": "r²SCAN, from cells of slightly less and more volume with the shape and atoms relaxed, at 0 K", "program": "dft", "known_error": "In our tests of r²SCAN on three strongly magnetic metals, the net moment's fall with pressure was within 12% of the measured one in two of them, but three times too small in YFe₂, and in 29 crystals whose d ln m/d ln V was 1 or more, another meta-GGA found no magnetic order in half, and typically differed by a factor of two in the rest."}, "caution": "The crystal's structure or ground state is in some doubt; see the notes after the results.", "structure": {"cell": {"a": 5.148}, "sites": [["Ti", "6f", 0.2447, 0, 0.5], ["Zn", "1a", 0, 0, 0], ["In", "1b", 0.5, 0.5, 0.5]], "relaxed_in": "r²SCAN", "starting_structure": "a calculated one from the Open Quantum Materials Database"}, "values": {"log_moment_slope_with_log_volume": 4.74, "hydrostatic_bulk_modulus_GPa": 108}, "ground_state": {"method": "r²SCAN", "program": "dft", "energy_above_hull_meV_per_atom": 28, "magnetic_order": "antiferromagnetic"}, "notes_on_the_results": {"notes": ["With 2% less and more volume (steps of 0.02 in ln V), and the shape and atoms relaxed, in the same magnetic order, the pressure changes by +2.26 and −2.08 GPa, which is a bulk modulus of 108 GPa.", "The integral of the spin density's size, which is 0.37 μB per atom, changes by −9.72% when squeezed and by +9.25% when stretched, so d ln m/d ln V is 4.74.", "The remaining notes are on the crystal's structure and ground state.", "Only some starts reach its moments, and DFT often gives such a metal moments that the real one lacks, so this one's may not be real.", "In its magnetic order, a distortion strains the crystal by up to 0.2%, which is averaged out in the structure that is given."]}, "run_times": {"this_property": ["r²SCAN relaxation in a fixed cell, 6 runs (16 atoms, 320 k-points, spin-polarised): from 46 s (2 steps) to 63 s (3 steps) on 16 vCPUs (AMD EPYC), summing to 5.4 min."]}}